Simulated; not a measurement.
{"formula": "ZnCr3(SO4)6", "space_group": "R3", "property": "surface energy and work function", "of": {"face": "(0 1 -1 2)", "terminations": ["O, with half a plane of O at 0.17 Å and O at 0.86 Å beneath it as cut", "half a plane of O, with O at 0.41 Å beneath it as cut"]}, "method": {"name": "r²SCAN on a slab", "program": "dft", "known_error": "In our r²SCAN tests on four faces of Fe and Ni, work functions were 0.25 to 1.0 eV too low, and Fe's mean surface energy matched measurement; other magnets' are untested."}, "notes": ["The slab was started in the crystal's magnetic order, and no other was tried at the face.", "The surface stress is rough: in our test on one face of a metal, it went from 0.8 to 1.9 N/m with the mesh and the thickness.", "The moments are sizes, for each element's outermost atoms, however deep those lie. Each is within a sphere whose radius is about 0.4 of its atom's shortest bond, so a change in that bond at the face changes the value by that alone.", "The cut isn't flat, but goes round some atoms.", "The cut breaks 4.2 Cr–O (1.94 to 1.96 Å) and 1.4 Zn–O (2.06 Å) bonds per nm², for the two new faces together.", "The slab's two sides differ, so its energy and stress are their means, and any pair of numbers is in the order of the terminations.", "The slab's atoms weren't shaken in DFT, so any distortion that orders the orbitals at the face may have been missed. In our tests with a U on six faces whose ions have a choice of orbitals, shaking lowered two surface energies, by 12 and 23%.", "The slab is bare and stoichiometric. A learned potential (PET-OMat) chose its cut and starting positions, from which r²SCAN relaxed it, with its middle held. A reconstruction may have been missed, and no other thickness was tried.", "The remaining notes are on the crystal's structure and ground state.", "Without a U, r²SCAN can turn an insulating oxide or halide with moments into a metal.", "r²SCAN can give a metal moments that are too large, or that the real one lacks, and can choose the wrong order."], "caution": "Some of these results are doubtful; see the notes after them.", "values": {"mean_surface_energy_J_per_m2": 0.51, "work_function_eV": [8.05, 7.99], "mean_tensile_surface_stress_averaged_over_directions_N_per_m": 0.8, "outer_atoms_move_out_from_slab_middle_A": [{"O": 0.04}, {"O": 0.1}], "moment_within_spheres_of_topmost_atoms_μB": [{"Cr": 1.93}, {"Cr": 2.2}], "their_moment_within_spheres_in_the_crystal_μB": [{"Cr": 2.17}, {"Cr": 2.25}]}, "structure": {"cell": {"a": 8.151, "c": 22.067}, "sites": [["Zn", "3a", 0, 0, -0.002], ["Cr", "3a", 0, 0, 0.2072], ["Cr", "3a", 0, 0, 0.4945], ["Cr", "3a", 0, 0, 0.7009], ["S", "9b", 0.0013, 0.7103, 0.1007], ["S", "9b", 0.0534, 0.3782, 0.2681], ["O", "9b", 0.0459, 0.8318, 0.4442], ["O", "9b", 0.084, 0.8593, 0.751], ["O", "9b", 0.0872, 0.8525, 0.0535], ["O", "9b", 0.1425, 0.6863, 0.8251], ["O", "9b", 0.1503, 0.4622, 0.2103], ["O", "9b", 0.1616, 0.4673, 0.9299], ["O", "9b", 0.1853, 0.4255, 0.6132], ["O", "9b", 0.1982, 0.4437, 0.3175]], "relaxed_in": "r²SCAN", "starting_structure": "a calculated one from the Materials Project", "slab": {"atoms": 68, "thickness_A": 11.9, "surface_cell": {"a": 8.15, "b": 8.73, "gamma": 90.0}}}, "ground_state": {"method": "r²SCAN", "program": "dft", "energy_above_hull_meV_per_atom": 12, "magnetic_order": "ferromagnetic"}, "notes_on_the_results": {"notes": ["In r²SCAN+U (U = 1 eV on Cr) the crystal is a metal. Here it's relaxed and cut without the U, which our slabs keep only for closed shells, or for magnets with a clear gap. The slab's d or f electrons may still have settled in other orbitals than the crystal's, which isn't checked directly.", "The remaining notes are on the crystal's structure and ground state.", "The ground state's Fermi level lies about 0.1 eV below a gap of about 2.5 eV, with 1 hole between them for every 34 atoms. A functional without exact exchange, or a high symmetry, can spread out a carrier that the real crystal traps."]}, "run_times": {"this_property": ["The learned potential PET-OMat, first guess at the structure, which DFT may not use (34 atoms): 13 s on 4 vCPUs (AMD EPYC).", "The learned potential PET-OMat, screening and relaxations of candidate slabs, 4 runs: from 2.6 min (at most 96 atoms, 1 face) to 16 min (at most 200 atoms, 10 faces) on 16 vCPUs (AMD EPYC), summing to 26 min.", "r²SCAN relaxation in a fixed cell, 3 runs (68 atoms, 25 k-points, spin-polarised, cell with vacuum): from 2.0 min (9 steps) to 6.0 min (13 steps) on 16 vCPUs (AMD EPYC), summing to 11 min.", "r²SCAN single point, 6 runs (spin-polarised): from 60 s (68 atoms, 49 k-points, cell with vacuum) to 4.4 min (34 atoms, 441 k-points) on 16 vCPUs (AMD EPYC), summing to 19 min.", "Together these used 15 vCPU-hours.", "These runs were for 3 cuts of its faces together."]}}